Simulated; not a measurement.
{"series": "Wet etching by HOCl, as an oxidant, with 3 further water molecules: Si–SiH₃, with OH or SiH₃ on the centre", "what_changes": "the number of SiH₃ groups on the centre", "about": "These values are gathered from the members' own records, and the series may have further members that aren't given here. A pair of members is compared in the methods that have both. The methods disagree on it if two put it in opposite orders, each by more than any stated margin, and it's otherwise too close to tell if one is within that margin. Signs are counted likewise. A percentage is null where the mean size is within the margin. Agreement between methods doesn't show that they're right.", "quantities": [{"quantity": "the free-energy barrier at 25 °C, in kJ/mol, as the largest rise from the separate reactants, their complex or an intermediate", "methods_and_checks": ["Each cluster is a free molecule, whose name gives the bond that breaks after a dash, or as atoms 1 and 2 of its SMILES, and one step's rate isn't a film's etch rate. The functionals' values are def2-TZVPD single points by PySCF 2.15.1, in SMD water unless another continuum is named, on B3LYP-D4's structures, which a learned potential proposed, and with B3LYP-D4's vibrations. Any CCSD(T) is Psi4 1.11's DLPNO, with MP2's correction to the basis limit and ωB97M-V's solvation. The separate reactants are the cluster alone, and the etchant with its waters, each at 1 mol/L but for water, which is pure. Every method's barrier is along the path whose top is the lowest found by ωB97M-V, though it may start from a minimum beside that path, and every method's highest free energy is on that same path, which needn't be the lowest by the other methods. These calculations missed their check against measurements. ωB97M-V's barriers are 13 kJ/mol (17%) off on average for molecules in water, and order 49 of 53 clearly different pairs rightly, but its differences are about as far off as the measured ones are large. Against films' etch rates it's 27 kJ/mol (30%) off for Si, Ge and their compounds, and 44 (54%) too low for metals' oxides. It orders only 24 of 35 clear pairs of films rightly, and wrongly makes nitride faster than silica in dilute HF, and Ge slower than Si in H₂O₂.", "The products' complex is the lowest oxidised form that was found, which may lie further steps beyond the last saddle.", "The search sought only the transfer of the oxidant's O, and not of its Cl, which may be much faster."], "members": [{"member": "Si(OH)₃–SiH₃", "note": "Oxidation in one step.", "ωB97M-V": 75.5, "PBE0-D3(BJ)": 71.1, "r²SCAN-D4": 58.9, "LC-ωPBE-D3(BJ)": 78.5, "CCSD(T)": 83.3, "ωB97M-V in C-PCM": 78.6}, {"member": "Si(SiH₃)(OH)₂–SiH₃", "note": "Oxidation in one step.", "ωB97M-V": 74.0, "PBE0-D3(BJ)": 67.3, "r²SCAN-D4": 54.1, "LC-ωPBE-D3(BJ)": 76.4, "CCSD(T)": 84.3, "ωB97M-V in C-PCM": 84.1}, {"member": "Si(SiH₃)₂(OH)–SiH₃", "note": "Oxidation in one step.", "ωB97M-V": 76.1, "PBE0-D3(BJ)": 66.7, "r²SCAN-D4": 52.7, "LC-ωPBE-D3(BJ)": 83.5, "ωB97M-V in C-PCM": 82.8}], "agreement": {"margin": 4.0, "all methods": {"on_each_member's_sign": {"agree": 3, "disagree": 0}, "on_each_pair's_order": {"agree": 0, "disagree": 2, "too_close_to_tell": 1}}, "PBE0-D3(BJ) against ωB97M-V": {"on_each_member's_sign": {"agree": 3, "disagree": 0}, "on_each_pair's_order": {"agree": 0, "disagree": 0, "too_close_to_tell": 3}, "mean_difference": -6.83, "mean_absolute_difference_as_percent_of_the_mean_size": 9.1, "mean_absolute_difference_in_changes_between_members_as_percent_of_their_mean_size": null}, "r²SCAN-D4 against ωB97M-V": {"on_each_member's_sign": {"agree": 3, "disagree": 0}, "on_each_pair's_order": {"agree": 0, "disagree": 0, "too_close_to_tell": 3}, "mean_difference": -20.0, "mean_absolute_difference_as_percent_of_the_mean_size": 26.6, "mean_absolute_difference_in_changes_between_members_as_percent_of_their_mean_size": null}, "LC-ωPBE-D3(BJ) against ωB97M-V": {"on_each_member's_sign": {"agree": 3, "disagree": 0}, "on_each_pair's_order": {"agree": 0, "disagree": 0, "too_close_to_tell": 3}, "mean_difference": 4.27, "mean_absolute_difference_as_percent_of_the_mean_size": 5.7, "mean_absolute_difference_in_changes_between_members_as_percent_of_their_mean_size": null}, "ωB97M-V in C-PCM against ωB97M-V": {"on_each_member's_sign": {"agree": 3, "disagree": 0}, "on_each_pair's_order": {"agree": 0, "disagree": 0, "too_close_to_tell": 3}, "mean_difference": 6.63, "mean_absolute_difference_as_percent_of_the_mean_size": 8.8, "mean_absolute_difference_in_changes_between_members_as_percent_of_their_mean_size": null}, "CCSD(T) against ωB97M-V": {"on_each_member's_sign": {"agree": 2, "disagree": 0}, "on_each_pair's_order": {"agree": 0, "disagree": 0, "too_close_to_tell": 1}, "mean_difference": 9.05, "mean_absolute_difference_as_percent_of_the_mean_size": 12.1, "mean_absolute_difference_in_changes_between_members_as_percent_of_their_mean_size": null}}}, {"quantity": "the path's highest free energy above the separate reactants at 25 °C, in kJ/mol", "methods_and_checks": ["Each cluster is a free molecule, whose name gives the bond that breaks after a dash, or as atoms 1 and 2 of its SMILES, and one step's rate isn't a film's etch rate. The functionals' values are def2-TZVPD single points by PySCF 2.15.1, in SMD water unless another continuum is named, on B3LYP-D4's structures, which a learned potential proposed, and with B3LYP-D4's vibrations. Any CCSD(T) is Psi4 1.11's DLPNO, with MP2's correction to the basis limit and ωB97M-V's solvation. The separate reactants are the cluster alone, and the etchant with its waters, each at 1 mol/L but for water, which is pure. Every method's barrier is along the path whose top is the lowest found by ωB97M-V, though it may start from a minimum beside that path, and every method's highest free energy is on that same path, which needn't be the lowest by the other methods. These calculations missed their check against measurements. ωB97M-V's barriers are 13 kJ/mol (17%) off on average for molecules in water, and order 49 of 53 clearly different pairs rightly, but its differences are about as far off as the measured ones are large. Against films' etch rates it's 27 kJ/mol (30%) off for Si, Ge and their compounds, and 44 (54%) too low for metals' oxides. It orders only 24 of 35 clear pairs of films rightly, and wrongly makes nitride faster than silica in dilute HF, and Ge slower than Si in H₂O₂.", "The products' complex is the lowest oxidised form that was found, which may lie further steps beyond the last saddle.", "The search sought only the transfer of the oxidant's O, and not of its Cl, which may be much faster."], "members": [{"member": "Si(OH)₃–SiH₃", "ωB97M-V": 75.5, "PBE0-D3(BJ)": 71.1, "r²SCAN-D4": 58.9, "LC-ωPBE-D3(BJ)": 78.5, "CCSD(T)": 83.3, "ωB97M-V in C-PCM": 78.6}, {"member": "Si(SiH₃)(OH)₂–SiH₃", "ωB97M-V": 74.0, "PBE0-D3(BJ)": 67.3, "r²SCAN-D4": 54.1, "LC-ωPBE-D3(BJ)": 76.4, "CCSD(T)": 84.3, "ωB97M-V in C-PCM": 84.1}, {"member": "Si(SiH₃)₂(OH)–SiH₃", "ωB97M-V": 76.1, "PBE0-D3(BJ)": 66.7, "r²SCAN-D4": 52.7, "LC-ωPBE-D3(BJ)": 83.5, "ωB97M-V in C-PCM": 82.8}], "agreement": {"margin": 4.0, "all methods": {"on_each_member's_sign": {"agree": 3, "disagree": 0}, "on_each_pair's_order": {"agree": 0, "disagree": 2, "too_close_to_tell": 1}}, "PBE0-D3(BJ) against ωB97M-V": {"on_each_member's_sign": {"agree": 3, "disagree": 0}, "on_each_pair's_order": {"agree": 0, "disagree": 0, "too_close_to_tell": 3}, "mean_difference": -6.83, "mean_absolute_difference_as_percent_of_the_mean_size": 9.1, "mean_absolute_difference_in_changes_between_members_as_percent_of_their_mean_size": null}, "r²SCAN-D4 against ωB97M-V": {"on_each_member's_sign": {"agree": 3, "disagree": 0}, "on_each_pair's_order": {"agree": 0, "disagree": 0, "too_close_to_tell": 3}, "mean_difference": -20.0, "mean_absolute_difference_as_percent_of_the_mean_size": 26.6, "mean_absolute_difference_in_changes_between_members_as_percent_of_their_mean_size": null}, "LC-ωPBE-D3(BJ) against ωB97M-V": {"on_each_member's_sign": {"agree": 3, "disagree": 0}, "on_each_pair's_order": {"agree": 0, "disagree": 0, "too_close_to_tell": 3}, "mean_difference": 4.27, "mean_absolute_difference_as_percent_of_the_mean_size": 5.7, "mean_absolute_difference_in_changes_between_members_as_percent_of_their_mean_size": null}, "ωB97M-V in C-PCM against ωB97M-V": {"on_each_member's_sign": {"agree": 3, "disagree": 0}, "on_each_pair's_order": {"agree": 0, "disagree": 0, "too_close_to_tell": 3}, "mean_difference": 6.63, "mean_absolute_difference_as_percent_of_the_mean_size": 8.8, "mean_absolute_difference_in_changes_between_members_as_percent_of_their_mean_size": null}, "CCSD(T) against ωB97M-V": {"on_each_member's_sign": {"agree": 2, "disagree": 0}, "on_each_pair's_order": {"agree": 0, "disagree": 0, "too_close_to_tell": 1}, "mean_difference": 9.05, "mean_absolute_difference_as_percent_of_the_mean_size": 12.1, "mean_absolute_difference_in_changes_between_members_as_percent_of_their_mean_size": null}}}, {"quantity": "the free energy of the whole reaction with the neutral reagent, between separate molecules with no explicit water at 25 °C, in kJ/mol", "methods_and_checks": ["Each cluster is a free molecule, whose name gives the bond that breaks after a dash, or as atoms 1 and 2 of its SMILES, and one step's rate isn't a film's etch rate. The functionals' values are def2-TZVPD single points by PySCF 2.15.1, in SMD water unless another continuum is named, on B3LYP-D4's structures, which a learned potential proposed, and with B3LYP-D4's vibrations. Any CCSD(T) is Psi4 1.11's DLPNO, with MP2's correction to the basis limit and ωB97M-V's solvation. The separate reactants are the cluster alone, and the etchant with its waters, each at 1 mol/L but for water, which is pure.", "Against eight measured equilibria, ωB97M-V's net reactions are 28 kJ/mol (109%) too favourable for the four in which HF replaces a borate's OH, and 6 (47%) off on average for the rest."], "members": [{"member": "Si(OH)₃–SiH₃", "ωB97M-V": -462.1, "PBE0-D3(BJ)": -437.6, "r²SCAN-D4": -454.8, "LC-ωPBE-D3(BJ)": -454.7, "CCSD(T)": -467.3, "ωB97M-V in C-PCM": -467.1}, {"member": "Si(SiH₃)(OH)₂–SiH₃", "ωB97M-V": -461.3, "PBE0-D3(BJ)": -435.6, "r²SCAN-D4": -453.2, "LC-ωPBE-D3(BJ)": -453.5, "CCSD(T)": -465.5, "ωB97M-V in C-PCM": -466.6}, {"member": "Si(SiH₃)₂(OH)–SiH₃", "ωB97M-V": -432.4, "PBE0-D3(BJ)": -405.8, "r²SCAN-D4": -421.9, "LC-ωPBE-D3(BJ)": -425.1, "CCSD(T)": -435.2, "ωB97M-V in C-PCM": -437.5}], "agreement": {"margin": 4.0, "all methods": {"on_each_member's_sign": {"agree": 3, "disagree": 0}, "on_each_pair's_order": {"agree": 2, "disagree": 0, "too_close_to_tell": 1}}, "PBE0-D3(BJ) against ωB97M-V": {"on_each_member's_sign": {"agree": 3, "disagree": 0}, "on_each_pair's_order": {"agree": 2, "disagree": 0, "too_close_to_tell": 1}, "mean_difference": 25.6, "mean_absolute_difference_as_percent_of_the_mean_size": 5.7, "mean_absolute_difference_in_changes_between_members_as_percent_of_their_mean_size": 7.1}, "r²SCAN-D4 against ωB97M-V": {"on_each_member's_sign": {"agree": 3, "disagree": 0}, "on_each_pair's_order": {"agree": 2, "disagree": 0, "too_close_to_tell": 1}, "mean_difference": 8.63, "mean_absolute_difference_as_percent_of_the_mean_size": 1.9, "mean_absolute_difference_in_changes_between_members_as_percent_of_their_mean_size": 10.8}, "LC-ωPBE-D3(BJ) against ωB97M-V": {"on_each_member's_sign": {"agree": 3, "disagree": 0}, "on_each_pair's_order": {"agree": 2, "disagree": 0, "too_close_to_tell": 1}, "mean_difference": 7.5, "mean_absolute_difference_as_percent_of_the_mean_size": 1.7, "mean_absolute_difference_in_changes_between_members_as_percent_of_their_mean_size": 1.7}, "CCSD(T) against ωB97M-V": {"on_each_member's_sign": {"agree": 3, "disagree": 0}, "on_each_pair's_order": {"agree": 2, "disagree": 0, "too_close_to_tell": 1}, "mean_difference": -4.07, "mean_absolute_difference_as_percent_of_the_mean_size": 0.9, "mean_absolute_difference_in_changes_between_members_as_percent_of_their_mean_size": 8.1}, "ωB97M-V in C-PCM against ωB97M-V": {"on_each_member's_sign": {"agree": 3, "disagree": 0}, "on_each_pair's_order": {"agree": 2, "disagree": 0, "too_close_to_tell": 1}, "mean_difference": -5.13, "mean_absolute_difference_as_percent_of_the_mean_size": 1.1, "mean_absolute_difference_in_changes_between_members_as_percent_of_their_mean_size": 1.0}}}]}